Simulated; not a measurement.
{"formula": "YbCu4Al8", "space_group": "I4/mmm", "property": "phonon spectrum", "method": {"name": "harmonic phonons by finite displacements in r²SCAN", "program": "The DFT code for the forces and phonopy 4.13 for the interpolation, with our own scripts for the force constants and sums", "known_error": "In our tests on crystals that r²SCAN makes metals without moments, the entropy at 298 K was typically 2% from the measured one and at worst 13% too low (13 crystals), the highest optical frequency at Γ, without any longitudinal shift, typically 4% and at worst 14% (14), and the zone's boundary wasn't tested."}, "notes": ["The force constants are from frozen waves at 8 distinct wavevectors, on a superlattice that is at least 17 Å across.", "The electrons are smeared by 0.15 eV, which weakens any anomaly that comes from the Fermi surface.", "The sums over the modes are given whether or not the crystal survives to each temperature, and leave out anharmonicity, thermal expansion and the electrons' part.", "The k-points can move a metal's low modes far: in our tests a denser mesh raised one by half in one metal, and made a large imaginary one real in another.", "An instability that the Fermi surface causes between the calculated wavevectors could be missed, as could a weak one to a uniform strain.", "The Debye temperature is that of a Debye spectrum with the same mean frequency, and can lie far from the usual one, which rests on the sound waves.", "The dispersion's lines are in the reciprocal axes of the conventional cell, and run from Γ up to the wave that doubles the primitive cell. A point with * is interpolated, which is least sure for the lowest branches, and can make a real mode imaginary.", "Wavevectors q are in the reciprocal axes of the conventional cell. After ≡ comes the shortest equivalent one.", "The values leave out spin–orbit coupling.", "The remaining notes are on the crystal's structure and ground state.", "r²SCAN binds trivalent Yb too weakly, by about 0.6 eV for each Yb atom beyond its usual error, and divalent YbCl₂ by 0.4, in our tests against measurement. It also puts Yb's filled 4f levels too high, which narrows the gap of a compound of divalent Yb or closes it."], "values": {"has_imaginary_modes": false, "highest_frequency_cm-1": 393, "optical_frequencies_at_gamma_cm-1": [86, 104, 114, 114, 132, 142, 143, 145, 145, 158, 164, 164, 175, 177, 196, 201, 201, 218, 218, 236, 244, 244, 254, 293, 299, 301, 301, 316, 317, 317, 321, 337, 352, 360, 360, 393], "frequencies_at_zone_boundary_cm-1": {"q = (1/2, 1/2, 0)": [75, 84, 87, 99, 103, 106, 124, 128, 129, 137, 139, 144, 145, 157, 167, 176, 189, 190, 207, 217, 225, 228, 229, 238, 248, 257, 266, 289, 297, 310, 310, 318, 323, 326, 336, 342, 357, 363, 383], "q = (1/2, 0, 1/2)": [93, 94, 101, 106, 113, 115, 124, 129, 133, 134, 134, 158, 166, 170, 170, 188, 189, 197, 214, 221, 223, 227, 227, 250, 253, 257, 264, 276, 285, 290, 294, 302, 308, 325, 342, 354, 359, 360, 388], "q = (0, 0, 1) ≡ (1, 0, 0)": [93, 93, 93, 94, 94, 104, 119, 134, 134, 136, 136, 144, 158, 164, 175, 189, 189, 190, 190, 203, 216, 234, 236, 236, 244, 260, 277, 293, 293, 306, 317, 318, 318, 332, 340, 340, 344, 344, 388]}, "dispersion_cm-1": {"(ζ, 0, 0)": {"ζ = 0": [0, 0, 0, 86, 104, 114, 114, 132, 142, 143, 145, 145, 158, 164, 164, 175, 177, 196, 201, 201, 218, 218, 236, 244, 244, 254, 293, 299, 301, 301, 316, 317, 317, 321, 337, 352, 360, 360, 393], "ζ = 1/2*": [64, 66, 92, 97, 103, 112, 123, 126, 131, 140, 141, 142, 148, 165, 167, 176, 182, 194, 195, 212, 217, 237, 239, 243, 248, 254, 258, 298, 301, 309, 315, 316, 317, 328, 335, 346, 357, 358, 387], "ζ = 1": [93, 93, 93, 94, 94, 104, 119, 134, 134, 136, 136, 144, 158, 164, 175, 189, 189, 190, 190, 203, 216, 234, 236, 236, 244, 260, 277, 293, 293, 306, 317, 318, 318, 332, 340, 340, 344, 344, 388]}, "(ζ, ζ, 0)": {"ζ = 0": [0, 0, 0, 86, 104, 114, 114, 132, 142, 143, 145, 145, 158, 164, 164, 175, 177, 196, 201, 201, 218, 218, 236, 244, 244, 254, 293, 299, 301, 301, 316, 317, 317, 321, 337, 352, 360, 360, 393], "ζ = 1/4*": [47, 51, 77, 89, 104, 113, 116, 131, 134, 140, 144, 145, 146, 164, 165, 177, 177, 194, 206, 206, 218, 227, 238, 242, 245, 254, 275, 292, 300, 313, 313, 316, 318, 324, 337, 347, 358, 362, 388], "ζ = 1/2": [75, 84, 87, 99, 103, 106, 124, 128, 129, 137, 139, 144, 145, 157, 167, 176, 189, 190, 207, 217, 225, 228, 229, 238, 248, 257, 266, 289, 297, 310, 310, 318, 323, 326, 336, 342, 357, 363, 383]}, "(0, 0, ζ)": {"ζ = 0": [0, 0, 0, 86, 104, 114, 114, 132, 142, 143, 145, 145, 158, 164, 164, 175, 177, 196, 201, 201, 218, 218, 236, 244, 244, 254, 293, 299, 301, 301, 316, 317, 317, 321, 337, 352, 360, 360, 393], "ζ = 1/2*": [89, 89, 96, 111, 111, 112, 129, 130, 136, 136, 137, 161, 166, 166, 180, 183, 183, 185, 216, 224, 224, 229, 229, 240, 242, 262, 270, 275, 294, 294, 306, 306, 307, 309, 345, 355, 355, 355, 391], "ζ = 1": [93, 93, 93, 94, 94, 104, 119, 134, 134, 136, 136, 144, 158, 164, 175, 189, 189, 190, 190, 203, 216, 234, 236, 236, 244, 260, 277, 293, 293, 306, 317, 318, 318, 332, 340, 340, 344, 344, 388]}}, "density_of_states": {"bin_width_cm-1": 20, "percent_of_modes": [0, 0, 0, 1, 7, 8, 10, 7, 4, 8, 7, 7, 7, 3, 7, 9, 3, 8, 2, 3]}, "mean_frequency_cm-1": 217, "mean_frequency_by_element_cm-1": {"Yb": 101, "Cu": 154, "Al": 264}, "debye_temperature_of_the_mean_frequency_K": 417, "widest_gap_cm-1": 19, "branch_groups": [{"branches": 38, "range_cm-1": [0, 364], "kinetic_energy_percent": {"Al": 61, "Cu": 31}}, {"branches": 1, "range_cm-1": [383, 393], "kinetic_energy_percent": {"Al": 94}}], "zero_point_energy_meV_per_atom": 40.4, "vibrational_free_energy_meV_per_atom": {"50 K": 40, "100 K": 38, "200 K": 24, "298 K": 0, "600 K": -114, "1000 K": -324}, "vibrational_entropy_J_per_K_mol_atoms": {"50 K": 1.7, "100 K": 7.3, "200 K": 18.8, "298 K": 27.4, "600 K": 43.9, "1000 K": 56.4}, "isochoric_heat_capacity_J_per_K_mol_atoms": {"50 K": 4.4, "100 K": 12.4, "200 K": 20.1, "298 K": 22.5, "600 K": 24.3, "1000 K": 24.7}, "isochoric_specific_heat_at_298_K_J_per_g_K": 0.455, "mean_on_site_force_constant_N_per_m": {"Yb": 114, "Cu": 100, "Al": 119}, "rms_displacement_along_one_axis_at_298_K_Å": {"Yb": 0.071, "Cu": 0.083, "Al": 0.079}, "rms_displacement_along_one_axis_at_0_K_Å": {"Yb": 0.032, "Cu": 0.044, "Al": 0.051}, "rms_displacement_by_axis_at_298_K_Å": {"Yb": {"c": 0.074, "perpendicular to c": 0.07}, "Cu": {"c": 0.076, "perpendicular to c": 0.086}, "Al": {"c": 0.084, "perpendicular to c": 0.077}}}, "structure": {"cell": {"a": 8.73, "c": 5.078}, "sites": [["Yb", "2a", 0, 0, 0], ["Cu", "8f", 0.25, 0.25, 0.25], ["Al", "8i", 0.3472, 0, 0], ["Al", "8j", 0.2811, 0.5, 0]], "relaxed_in": "r²SCAN", "starting_structure": "a calculated one from the Materials Project"}, "ground_state": {"method": "r²SCAN", "program": "dft", "energy_above_hull_meV_per_atom": 0, "magnetic_order": "none"}, "notes_on_the_results": {"notes": ["The zone's boundary is listed only where a wave doubles the cell. The softest mode there has 55% of its kinetic energy on Yb, 28% on Cu and 17% on Al, and moves the atoms mostly along c. Yb moves furthest.", "The remaining notes are on the crystal's structure and ground state.", "Spin–orbit coupling takes the ground state's density of states at the Fermi level from 0.24 to 0.31 per eV per atom."]}, "run_times": {"this_property": ["r²SCAN single point (13 atoms, 648 k-points): 39 s on 4 vCPUs (Intel Xeon).", "r²SCAN single point, 62 runs: from 26 s (13 atoms, 648 k-points) to 14 min (78 atoms, 108 k-points) on 16 vCPUs, summing to 3.8 h.", "phonopy, phonon spectrum and thermal properties from given force constants (13 atoms): 3 s on 4 vCPUs (Intel Xeon).", "phonopy, phonon density of states from given force constants (13 atoms): 3 s on 4 vCPUs (Intel Xeon).", "phonopy, phonon dispersion from given force constants (13 atoms): 2 s on 4 vCPUs (Intel Xeon).", "Together these used 62 vCPU-hours."]}}